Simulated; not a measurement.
{"formula": "Ca2Pt3O8", "space_group": "R-3m", "property": "Seebeck coefficient against doping and temperature", "of": {"carriers": "holes"}, "method": {"name": "Boltzmann equation at a constant relaxation time, on HSE06's bands with spin–orbit coupling, as our own script fitted them to its levels and r²SCAN's", "program": "The DFT code and BoltzTraP2 26.3.1"}, "notes": ["BoltzTraP2 interpolated the bands from 121 k-points that symmetry leaves distinct, and misses further points near the edges by about 1 meV.", "Each mass is that of one parabolic band with as many holes and the same conductivity or Seebeck coefficient.", "The values without an axis are for grains of all orientations side by side.", "While one sign of carrier conducts, the coefficient depends on how the relaxation time changes with energy, and not on its length. The second set of values has scattering in proportion to the density of states, which in doped crystals missed measurements by more, nearly always falling short, and sometimes had the wrong sign.", "The highest power factor is sought among the dopings of 10¹⁷ to 10²¹ per cm³ that give the coefficient the carriers' own sign, and leave the Fermi level within 0.5 eV of the gap.", "Doping only moves the Fermi level in the static crystal's bands, which is crude at 10²¹ per cm³. Phonon drag and polarons are left out, and whether the crystal can be so doped or so heated isn't calculated.", "The remaining notes are on the crystal's structure and ground state.", "In our tests on compounds of Rh, Ir, Pd, Pt or Au with oxygen or a halogen, the gap in r²SCAN was typically 30 to 50% narrower than HSE06's, which may itself be too wide."], "caution": "Some of these results are doubtful; see the notes after them.", "values": {"net_doping_per_cm3": [1e+18, 1e+19, 1e+20, 1e+21], "seebeck_coefficient_microvolt_per_K": {"300 K": [646, 448, 254, 91], "600 K": [732, 534, 337, 149], "900 K": [773, 574, 376, 181]}, "seebeck_coefficient_with_scattering_by_density_of_states_microvolt_per_K": {"300 K": [587, 389, 198, 37], "600 K": [675, 477, 280, 96], "900 K": [729, 530, 333, 142]}, "seebeck_coefficient_by_axis_microvolt_per_K": {"a": {"300 K": [648, 450, 257, 98], "600 K": [743, 545, 348, 163], "900 K": [786, 587, 389, 195]}, "c": {"300 K": [641, 443, 248, 78], "600 K": [711, 513, 315, 120], "900 K": [743, 544, 346, 145]}}, "conductivity_over_relaxation_time_1e18_per_ohm_m_s": {"300 K": [0.0076, 0.076, 0.75, 6.1], "600 K": [0.0054, 0.054, 0.53, 4.4], "900 K": [0.0038, 0.038, 0.37, 3.2]}, "conductivity_over_relaxation_time_by_axis_1e18_per_ohm_m_s": {"a": {"300 K": [0.0071, 0.071, 0.7, 5.9], "600 K": [0.0053, 0.053, 0.52, 4.5], "900 K": [0.004, 0.04, 0.39, 3.5]}, "c": {"300 K": [0.0086, 0.085, 0.84, 6.5], "600 K": [0.0055, 0.055, 0.53, 4.1], "900 K": [0.0034, 0.034, 0.33, 2.7]}}, "fermi_level_below_the_valence_band_top_eV": {"300 K": [-0.13, -0.07, -0.01, 0.09], "600 K": [-0.33, -0.21, -0.09, 0.05], "900 K": [-0.55, -0.37, -0.19, 0.0]}, "conductivity_mass_in_electron_masses": {"300 K": [3.7, 3.7, 3.8, 4.6], "600 K": [5.2, 5.3, 5.4, 6.4], "900 K": [7.5, 7.5, 7.6, 8.7]}, "seebeck_mass_in_electron_masses": {"300 K": [3.3, 3.3, 3.3, 3.2], "600 K": [3.2, 3.2, 3.2, 3.0], "900 K": [2.9, 2.9, 2.9, 2.7]}, "highest_power_factor_over_relaxation_time_1e10_W_per_m_K2_s": {"300 K": 6.1, "600 K": 10, "900 K": 11}, "doping_at_that_power_factor_per_cm3": {"300 K": 4e+20, "600 K": 7e+20, "900 K": 9e+20}, "seebeck_coefficient_at_that_power_factor_microvolt_per_K": {"300 K": 151, "600 K": 182, "900 K": 194}, "gap_of_these_bands_eV": 2.98}, "structure": {"cell": {"a": 6.223, "c": 15.366}, "sites": [["Ca", "6c", 0, 0, 0.3548], ["Pt", "9d", 0.5, 0, 0.5], ["O", "6c", 0, 0, 0.1045], ["O", "18h", 0.149, 0.851, 0.2377]], "relaxed_in": "r²SCAN", "starting_structure": "a measured one from the Crystallography Open Database"}, "ground_state": {"method": "r²SCAN", "program": "dft", "energy_above_hull_meV_per_atom": 0, "magnetic_order": "none"}, "notes_on_the_results": {"notes": ["The bands are r²SCAN's, corrected by a fit to HSE06's own levels at 36 k-points. Near the edges the fit misses a point that is left out of it by about 1 meV, on average.", "The bands have a gap of 2.98 eV, against a gap of 1.50 eV in r²SCAN with spin–orbit coupling.", "Within 0.3 eV of their top, the valence bands have maxima at Γ (one valley).", "The remaining notes are on the crystal's structure and ground state.", "Learned potentials relaxed some other structures of this formula and put them higher, and DFT didn't calculate them, so one may still be lower."], "on_the_method": {"known_error": "In our only tests with gaps over 1 eV in r²SCAN, on three oxides and TiCoSb, whose gaps reach 2.2 eV, it fell short of all 14 measured coefficients, typically by a third."}}, "run_times": {"this_property": ["r²SCAN+SOC single point with band energies, 5 runs (13 atoms, 4×4×4 k-mesh): from 8 s (bands at 6 k-points) to 26 s (bands at 65 k-points) on 16 vCPUs (AMD EPYC), summing to 81 s.", "r²SCAN+SOC single point with band energies (13 atoms, 4×4×4 k-mesh, bands at 4 k-points): 19 s on 4 vCPUs (AMD EPYC).", "Gaussian-process model of a hybrid's correction to the bands, 3 runs: 1 to 2 s each on 4 vCPUs (AMD EPYC), summing to 4 s.", "HSE06+SOC single point with band energies, 2 runs (13 atoms, 3×3×3 k-mesh, light settings): 99 s (bands at 12 k-points) and 2.1 min (bands at 18 k-points) on 16 vCPUs (AMD EPYC).", "BoltzTraP2, band interpolation and Boltzmann transport (13 atoms, 8 bands, 121 irreducible k-points): 8 s on 4 vCPUs (AMD EPYC).", "BoltzTraP2, band interpolation and search for valleys (13 atoms, 8 bands, 121 irreducible k-points): 3 s on 4 vCPUs (AMD EPYC).", "Together these used 85 vCPU-minutes."]}}